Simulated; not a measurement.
{"formula": "GdY2As3", "space_group": "P-3m1", "property": "relaxed structure and formation energy", "method": {"name": "r²SCAN", "program": "dft", "known_error": "On compounds other than oxides and halides in our tests, it missed measured formation enthalpies by 0.06 eV per atom and volumes by 1.6% on average. Its competing phases and elements may have used any of our builds. Put on one zero, their energies agreed within 0.13 meV per atom in nine of ten, but about one magnetic run in fifty ended in another state."}, "notes": ["A learned potential took the relaxation's first steps, and DFT finished it. No distortion of lower symmetry was looked for, except any that an order of spins or orbitals brings, so the crystal may be unstable against one.", "The hull is built from a list of measured and predicted phases of these elements, in the same method. Most of those were relaxed by a learned potential and then loosely by DFT, which in a few left the potential's cell as it was.", "In our tests the cohesive energies of 22 transition metals missed by 0.4 eV per atom on average, and a compound carries its elements' errors in proportion.", "The states at the Fermi level are averaged over about 0.1 eV.", "A label such as As1 counts that element's sites, in the structure's order.", "Our list of phases has no other structure of this formula, so none was compared.", "r²SCAN can choose the wrong magnetic order in a metal."], "caution": "Some of these results are doubtful; see the notes after them.", "structure": {"cell": {"a": 4.133, "c": 10.127}, "sites": [["Gd", "1a", 0, 0, 0], ["Y", "2d", "1/3", "2/3", 0.3345], ["As", "1b", 0, 0, 0.5], ["As", "2d", "1/3", "2/3", 0.8314]], "relaxed_in": "r²SCAN", "before_relaxation": {"source": "a calculated one from the Open Quantum Materials Database", "space_group": "P-3m1", "cell": {"a": 4.134, "c": 10.11}, "sites": [["Gd", "1a", 0, 0, 0], ["Y", "2d", "1/3", "2/3", 0.3341], ["As", "1b", 0, 0, 0.5], ["As", "2d", "1/3", "2/3", 0.8317]]}}, "values": {"formation_energy_eV_per_atom": -1.793, "energy_above_hull_meV_per_atom": 0, "cohesive_energy_eV_per_atom": 5.27, "band_gap_eV": 0.0, "states_at_fermi_level_per_eV_per_atom": 0.07, "unenhanced_sommerfeld_coefficient_mJ_per_K2_per_mol_of_atoms": 0.17, "density_g_per_cm3": 6.21, "volume_Å3_per_atom": 24.97, "magnetic_order": "ferromagnetic", "kind_of_order_is_decided_in_this_method": false, "net_moment_μB_per_formula_unit": 6.99, "dimensions_of_bonding": 3, "is_polar": false, "nearest_neighbours_Å": {"Y–As": 2.92, "Gd–As": 2.93}, "neighbours": {"Gd": "6 As at 2.93 Å [GdAs₆ octahedron]", "Y": "6 As at 2.92 Å [YAs₆ octahedron]", "As1": "6 Y at 2.92 Å", "As2": "3 Y at 2.92 Å and 3 Gd at 2.93 Å"}, "lowest_mixture_of_other_formulas": [{"formula": "YAs", "space_group": "Fm-3m", "share_of_atoms": 0.667, "formation_energy_eV_per_atom": -1.816, "structure_is_from": "the Materials Project"}, {"formula": "GdAs", "space_group": "Fm-3m", "share_of_atoms": 0.333, "formation_energy_eV_per_atom": -1.746, "structure_is_from": "the Materials Project"}], "energy_above_that_mixture_meV_per_atom": 0}, "notes_on_the_results": {"notes": ["Through its 6 As, Gd shares edges with 6 Gd and 6 Y, and corners with 6 Y. Through its 6 As, Y shares edges with 3 Gd and 9 Y, and corners with 3 Gd and 3 Y (Y–As–Y 180°).", "The formation energy is relative to ferromagnetic hcp Gd, hcp Y (ferromagnetic in r²SCAN, unlike the real metal; the moments lower that metal by about 40 meV per Y atom) and black As (not its usual form).", "The relaxed crystal is itself among the listed phases, one from OQMD.", "The magnetic order is undecided, since the lowest states are too close to rank with confidence.", "Its electrons could fill whole bands, but these overlap the next by at least 0.74 eV."]}, "run_times": {"relaxation_and_ground_state": ["The learned potential PET-OMat, first guess at the structure, which DFT may not use (6 atoms): 8 s on 4 vCPUs (AMD EPYC).", "r²SCAN single point, 4 runs (6 atoms, spin-polarised): from 11 s (72 k-points) to 38 s (576 k-points) on 4 vCPUs (Intel Xeon), summing to 87 s.", "r²SCAN single point, 6 runs (spin-polarised): from 6 s (12 atoms, 200 k-points, light settings) to 73 s (24 atoms, 144 k-points) on 16 vCPUs, summing to 3.3 min.", "r²SCAN relaxation (6 atoms, 243 k-points, spin-polarised, 5 steps): 8 s on 16 vCPUs (Intel Xeon).", "r²SCAN single point with band energies (6 atoms, 576 k-points, bands at 192 k-points, spin-polarised): 50 s on 16 vCPUs (Intel Xeon).", "Together these used 75 vCPU-minutes."]}}